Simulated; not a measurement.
{"formula": "Sr2TiO4", "space_group": "I4/mmm", "property": "band gap's change with temperature", "method": {"name": "the non-adiabatic theory of Allen, Heine and Cardona, with r²SCAN's electrons and harmonic phonons from displaced atoms in a supercell, and a learned potential's thermal expansion", "program": "VASP 6.6.1, with our DFT code for the Born charges, the electronic permittivity and the expansion's effect on the gap; UPET 0.3.1 for the learned potentials; phonopy 4.13.0 to test the phonons; and our own scripts for the force constants, the longest polar waves, Fröhlich's estimate and the expansion", "known_error": "In our tests on tetrahedral group IV, III–V and II–VI semiconductors, 12 slopes near 300 K were typically 12% off measurement, mostly too gentle, and 15 zero-point shifts 40% off (most against the values in Miglio et al., arXiv:2011.12765), mostly too large in size, but other crystals may err far more: in LiH the method missed nearly all of the gap's measured fall from 0 to 300 K."}, "notes": ["Each shift, and each change of the cell, is from the static crystal, whose atoms are at rest. A band edge's shift is positive upward in energy. The edges' wave vectors are the ground state's, and a real or warm crystal may order its valleys otherwise. Excitons, spin–orbit coupling and the phonons' anharmonicity are left out.", "The thermal expansion is by the quasi-harmonic approximation to first order, in the learned potential PET-OMAD, on a structure that the potential relaxed and DFT didn't. Its strains are put on the cell that is given, and DFT gives their effect on the gap.", "Such potentials' expansions are typically 10 to 20% off measurement, and sometimes far more, and they often err on which axis expands more.", "The phonons were calculated in one supercell, of 112 atoms and with one wave vector for its electrons, and interpolated to a mesh of 20×20×20, with a correction for longer polar waves.", "A broadening of the levels by 20 meV leaves the polar phonons' part of the slope unsure by about 20%, and usually too steep.", "Fröhlich's binding, αħω, is what the field of the polar phonons alone would give a carrier at its band edge, and is only for comparison. Its mass is the square of the mean of √m over directions and over the edge's bands, a polar phonon's energy from the edge.", "A band edge's k is in the reciprocal vectors of the cell that is given.", "The gap at 300 K is the ground state's gap plus the shift, so it has that gap's error.", "The remaining notes are on the crystal's structure and ground state.", "The gap in r²SCAN is typically 20 to 30% too narrow, by our tests."], "caution": "The crystal's structure or ground state is in some doubt; see the notes after the results.", "structure": {"cell": {"a": 3.889, "c": 12.584}, "sites": [["Sr", "4e", 0, 0, 0.3547], ["Ti", "2a", 0, 0, 0], ["O", "4c", 0, 0.5, 0], ["O", "4e", 0, 0, 0.1579]], "relaxed_in": "r²SCAN", "starting_structure": "a measured one from the Crystallography Open Database"}, "values": {"slope_at_300_K_meV_per_K": -0.27, "zero_point_shift_meV": -450, "shift_at_300_K_meV": -477, "change_from_0_to_300_K_meV": -27, "band_gap_at_300_K_in_r²SCAN_eV": 1.95, "by_vibrations_at_a_fixed_lattice": {"slope_at_300_K_meV_per_K": -0.21, "zero_point_shift_meV": -438, "shift_at_300_K_meV": -451}, "by_thermal_expansion": {"slope_at_300_K_meV_per_K": -0.06, "zero_point_shift_meV": -12, "shift_at_300_K_meV": -25}, "valence_edge_at_a_fixed_lattice": {"at": "the zone-boundary point k = (0.5, 0.5, 0)", "slope_at_300_K_meV_per_K": 0.25, "zero_point_shift_meV": 278, "shift_at_300_K_meV": 308}, "conduction_edge_at_a_fixed_lattice": {"at": "Γ", "slope_at_300_K_meV_per_K": 0.05, "zero_point_shift_meV": -159, "shift_at_300_K_meV": -144}, "frohlich_coupling": {"hole": 3.6, "electron": 2.6}, "frohlich_binding_meV": {"hole": 276, "electron": 194}, "frohlich_mass_m_e": {"hole": 1.8, "electron": 0.94}, "mean_electronic_permittivity": 4.5, "mean_static_permittivity": 49.1, "mean_polar_phonon_meV": 76, "mean_phonon_meV": 37, "rms_displacement_along_one_axis_pm": {"O": {"0 K": 6.0, "300 K": 8.8}, "Ti": {"0 K": 3.7, "300 K": 6.2}, "Sr": {"0 K": 4.0, "300 K": 7.9}}, "volume_change_in_a_learned_potential_percent": {"0 K": 0.75, "300 K": 1.51}, "axes_change_at_300_K_in_a_learned_potential_percent": {"a": 0.47, "c": 0.56}}, "measured": ["Measured: band gap 3.52 eV (powder, 295 K, diffuse reflectance).", "Measured: electronic permittivity 4.5 (powder, infrared reflectivity fit).", "Measured: static permittivity 39.41 (tetragonal Ruddlesden-Popper n=1, ceramic, Hakki-Coleman dielectric resonator).", "Measured: static permittivity 37.4 (Ruddlesden-Popper n=1, ceramic, 300 K, dielectric measurement)."], "ground_state": {"method": "r²SCAN", "program": "our DFT code", "energy_above_hull_meV_per_atom": 0, "band_gap_eV": 2.43, "magnetic_order": "none"}, "notes_on_the_results": {"notes": ["A second learned potential, PET-MAD, gives its own expansion, likewise of a structure that it relaxed, which moves the gap by −15 meV at 0 K and −30 meV at 300 K, with a slope of −0.075 meV/K.", "Halving that mesh moves the shifts at 0 and 300 K by 19 and 14 meV, and the slope by 0.03 meV/K.", "In VASP's runs for the vibrations, the gap between the wave vectors of the ground state's edges is 2.44 eV before any shift.", "The remaining notes are on the crystal's structure and ground state.", "Learned potentials relaxed some other structures of this formula and put them higher, and DFT didn't calculate them, so one may still be lower."]}, "run_times": {"this_property": ["Our DFT code, r²SCAN single point, 8 runs (7 atoms): from 7 s to 11 s (both of those: 400 k-points) on 4 vCPUs, summing to 77 s.", "Our DFT code, r²SCAN DFPT permittivity and Born charges with their ground state (7 atoms, 147 k-points, further k-points of its own for the field's response): 12 s on 4 vCPUs (Intel Xeon 6975P-C).", "The learned potential PET-OMAD, relaxation, and quasi-harmonic phonons in supercells (7-atom unit cell): 1.9 min on 4 vCPUs (Intel Xeon).", "Our DFT code, r²SCAN single point with band energies, 10 runs (7 atoms, 100 k-points): from 6 s to 10 s (both of those: bands at 49 k-points) on 4 vCPUs, summing to 78 s.", "The learned potential PET-MAD, relaxation, and quasi-harmonic phonons in supercells (7-atom unit cell): 2.5 min on 4 vCPUs (Intel Xeon)."]}}